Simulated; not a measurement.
{"formula": "Mg6ZnMnO8", "space_group": "P4/mmm", "property": "magnetic ground state among collinear orders", "method": {"name": "r²SCAN+U (U = 1.7 eV on Mn)", "program": "dft", "known_error": "On oxides and halides with a U in our tests, it told rightly whether a magnet has a net moment or is an antiferromagnet in 158 of 184, missed measured ordered moments by 0.3 μB on average, and gave an order to 10 of 11 that really have none. Its competing phases and elements may have used any of our builds. Put on one zero, their energies agreed within 0.13 meV per atom in nine of ten, but about one magnetic run in fifty ended in another state."}, "notes": ["The moments are spins alone, and a site's is that within a sphere whose radius is about 0.4 of its atom's shortest bond.", "A label such as O4 counts that element's sites, in the structure's order.", "In our tests on oxides of divalent Mn or Ni, the gap in r²SCAN with a U was mostly too narrow, by up to 1.8 eV."], "caution": "Some of these results are doubtful; see the notes after them.", "structure": {"cell": {"a": 4.253, "c": 8.5}, "sites": [["Mg", "1a", 0, 0, 0], ["Mg", "1c", 0.5, 0.5, 0], ["Mg", "4i", 0, 0.5, 0.2478], ["Zn", "1b", 0, 0, 0.5], ["Mn", "1d", 0.5, 0.5, 0.5], ["O", "2e", 0, 0.5, 0.5], ["O", "2f", 0, 0.5, 0], ["O", "2g", 0, 0, 0.2476], ["O", "2h", 0.5, 0.5, 0.2419]], "relaxed_in": "r²SCAN+U (U = 1.7 eV on Mn)", "starting_structure": "a calculated one from the Materials Project"}, "values": {"magnetic_order": "antiferromagnetic", "kind_of_order_is_decided_in_this_method": true, "net_moment_μB_per_formula_unit": 0.0, "site_moments_μB": {"Mn": [4.15, -4.15], "O4": [0.04, -0.04]}, "list_of_orders": [{"order": "the ground state's order (spins opposed in all of the Mn–Mn pairs at 4.25 Å and none at 8.50 Å)", "energy_meV_per_magnetic_atom": -48}, {"order": "spins opposed in all of the Mn–Mn pairs at 4.25 Å and all at 8.50 Å", "energy_meV_per_magnetic_atom": -48}, {"order": "spins opposed in half of the Mn–Mn pairs at 4.25 Å and all at 8.50 Å", "energy_meV_per_magnetic_atom": -26}, {"order": "spins opposed in half of the Mn–Mn pairs at 4.25 Å and none at 8.50 Å", "energy_meV_per_magnetic_atom": -26}, {"order": "parallel spins", "energy_meV_per_magnetic_atom": 0}]}, "ground_state": {"method": "r²SCAN+U", "program": "dft", "energy_above_hull_meV_per_atom": 27}, "notes_on_the_results": {"notes": ["By their coarse meshes of k-points, the list's energies can be several meV off.", "Spins are opposed in all of the Mn–Mn pairs at 4.25 Å and in none at 6.01 Å. The spins form alternating (110) layers, 3.0 Å apart. The pairs that O bridges at over 140° are Mn–O–Mn at 4.25 Å (180°), all opposed.", "This is the lowest state found from six collinear starts. The list's distances and energies, per Mn, are from rougher runs with fewer k-points, on the structure relaxed from parallel spins. With the full k-points, and relaxed only where that promised a gain, this state lies 48 meV per Mn below parallel spins. Relaxing this order promised next to no gain, so its structure is the one to which the parallel start relaxed. The list leaves out further states, from −0.1 up."]}}